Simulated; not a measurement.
{"formula": "AgHg2AlSe4", "space_group": "I-42m", "property": "core-level binding energy in X-ray photoemission", "of": {"line": "Se 3d5/2"}, "method": {"name": "HSE06 without the valence electrons' spin–orbit coupling, with a core electron taken out of one atom in a supercell of 64 atoms, and the valence electrons relaxed (ΔSCF)", "program": "dft", "known_error": "In our tests without moments, this calculation in HSE06 put 15 measured lines of elements past Ti too low by 0.4 to 2.8 eV, so only differences between one element's crystals should be set against measurements."}, "notes": ["The hole leaves the supercell charged. The DFT code adds 0.19 eV for its periodic images, with the electrons' permittivity of 8.9 to 9.0 that it gives in r²SCAN.", "Counted from the valence band's top, an energy tells as much of that top as of the atom's charge, and a spectrum that is counted from the Fermi level would lie higher.", "The energies are the calculation's own, with no measured line to set their scale. In the supercell, the DFT code's search for a lower state of the electrons was off. Satellites, vibrations and surfaces are left out.", "The remaining notes are on the crystal's structure and ground state.", "r²SCAN+rVV10 puts Cu's and Ag's filled d levels too high, so such a compound's gap is typically 0.6 to 1.1 eV too narrow, and can close."], "values": {"binding_energy_from_the_valence_band_top_eV": 52.58, "counted_from": "the valence band's top"}, "structure": {"cell": {"a": 6.065, "c": 11.549}, "sites": [["Ag", "2a", 0, 0, 0], ["Hg", "4d", 0, 0.5, 0.25], ["Al", "2b", 0, 0, 0.5], ["Se", "8i", 0.233, 0.233, 0.3857]], "relaxed_in": "r²SCAN+rVV10", "starting_structure": "a calculated one from the Alexandria database"}, "ground_state": {"method": "r²SCAN+rVV10", "program": "dft", "energy_above_hull_meV_per_atom": 17, "magnetic_order": "none"}, "notes_on_the_results": {"notes": ["The same calculation in plain r²SCAN gives 53.90 eV. Part of that difference is the core's own, and alike in all of the element's crystals."]}, "run_times": {"this_property": ["HSE06 single point (8 atoms, 72 k-points): 28 s on 16 vCPUs (AMD EPYC).", "r²SCAN DFPT permittivity and Born charges with their ground state (8 atoms, 147 k-points, further k-points of its own for the field's response): 24 s on 16 vCPUs (AMD EPYC).", "pydefect, image-charge correction: 1 s on 4 vCPUs (AMD EPYC).", "HSE06 ΔSCF core-level binding energy from a ground state and a spin-polarised core-hole run (64 atoms, 9 k-points): 3.0 h on 32 vCPUs (Intel Xeon).", "r²SCAN+rVV10 single point (8 atoms, 72 k-points): 8 s on 4 vCPUs (AMD EPYC).", "r²SCAN single point (8 atoms, 72 k-points): 11 s on 4 vCPUs (AMD EPYC).", "r²SCAN ΔSCF core-level binding energy from a ground state and a spin-polarised core-hole run (64 atoms, 9 k-points): 3.5 min on 16 vCPUs (AMD EPYC).", "Together these used 99 vCPU-hours."]}}